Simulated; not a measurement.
{"formula": "La6FeBr10", "space_group": "P4_1", "property": "magnetic ground state among collinear orders", "method": {"name": "r²SCAN+rVV10", "program": "dft", "known_error": "On insulators without a U in our tests, it told rightly whether a magnet has a net moment or is an antiferromagnet in 124 of 135, missed measured ordered moments by 0.4 μB on average, and gave an order to 9 of 22 that really have none. Its competing phases and elements may have used any of our builds. Put on one zero, their energies agreed within 0.13 meV per atom in nine of ten, but about one magnetic run in fifty ended in another state."}, "caution": "Some of these results are doubtful; see the notes after them.", "values": {"magnetic_order": "none", "kind_of_order_is_decided_in_this_method": true, "net_moment_μB_per_formula_unit": 0.0}, "structure": {"cell": {"a": 8.277, "c": 29.835}, "sites": [["La", "4a", 0.0953, 0.3001, 0], ["La", "4a", 0.1201, 0.3496, 0.8713], ["La", "4a", 0.1965, 0.3922, 0.4856], ["La", "4a", 0.2131, 0.3119, 0.3577], ["La", "4a", 0.2052, 0.7365, 0.9304], ["La", "4a", 0.2353, 0.2983, 0.6618], ["Fe", "4a", 0.0483, 0.5046, 0.43], ["Br", "4a", 0.0044, 0.0265, 0.6318], ["Br", "4a", -0.0021, 0.5256, 0.0776], ["Br", "4a", 0.0401, 0.9047, 0.0059], ["Br", "4a", 0.1393, 0.6173, 0.1863], ["Br", "4a", 0.1407, 0.6765, 0.8233], ["Br", "4a", 0.1512, 0.6672, 0.6879], ["Br", "4a", 0.1887, 0.6507, 0.3161], ["Br", "4a", 0.242, 0.2757, 0.7653], ["Br", "4a", 0.3716, 0.5593, 0.0079], ["Br", "4a", 0.4666, 0.5044, 0.8818]], "relaxed_in": "r²SCAN+rVV10", "starting_structure": "a measured one from the Crystallography Open Database"}, "ground_state": {"method": "r²SCAN+rVV10", "program": "dft", "energy_above_hull_meV_per_atom": 0}, "notes_on_the_results": {"notes": ["Learned potentials relaxed some other structures of this formula and put them higher, and DFT didn't calculate them, so one may still be lower.", "No lower state came from starting with parallel or opposed spins.", "At its size, the gap in r²SCAN+rVV10 is typically 20 to 40% too narrow, by our tests, and can be under half the real one."]}}